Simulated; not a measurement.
{"formula": "BiZrO4", "space_group": "P-1", "property": "relaxed structure and formation energy", "method": {"name": "r²SCAN", "program": "dft", "known_error": "On oxides and halides in our tests, it missed measured formation enthalpies by 0.07 eV per atom and volumes by 1% on average. Its competing phases and elements may have used any of our builds. Put on one zero, their energies agreed within 0.13 meV per atom in nine of ten, but about one magnetic run in fifty ended in another state."}, "notes": ["DFT took every step of the relaxation. No distortion of lower symmetry was looked for, except any that an order of spins or orbitals brings, so the crystal may be unstable against one.", "The values with spin–orbit coupling rest on a further run, with no atom moved. All the others leave it out. In our tests on four compounds of Pb, formation energies lay 0.12 eV per atom below measured enthalpies on average without the coupling, and 0.03 below with it.", "The hull is built from a list of measured and predicted phases of these elements, in the same method. Most of those were relaxed by a learned potential and then loosely by DFT, which in a few left the potential's cell as it was.", "In our tests the cohesive energies of 22 transition metals missed by 0.4 eV per atom on average, and a compound carries its elements' errors in proportion.", "Without spin–orbit coupling, which lowers free atoms of Tl, Pb, Bi and Po, the cohesive energy is too high.", "A label such as Bi1 counts that element's sites, in the structure's order.", "The formation energy is relative to rhombohedral Bi, ω-Zr (lower in r²SCAN than its usual form) and O₂ molecules.", "The gap in r²SCAN is typically 20 to 30% too narrow, by our tests."], "caution": "Some of these results are doubtful; see the notes after them.", "values": {"formation_energy_eV_per_atom": -2.378, "energy_above_hull_meV_per_atom": 44, "cohesive_energy_eV_per_atom": 5.6, "band_gap_eV": 1.47, "gap_is_direct": true, "least_direct_gap_eV": 1.47, "density_g_per_cm3": 7.6, "volume_Å3_per_atom": 13.27, "magnetic_order": "none", "formation_energy_with_spin_orbit_eV_per_atom": -2.294, "band_gap_with_spin_orbit_eV": 1.47, "least_direct_gap_with_spin_orbit_eV": 1.47, "dimensions_of_bonding": 3, "is_polar": false, "nearest_neighbours_Å": {"Zr–O": 2.05, "Bi–O": 2.07}, "neighbours": {"Bi1": "6 O at 2.07 to 2.18 Å [BiO₆ octahedron, angles 74 to 106°]", "Bi2": "7 O at 2.32 to 2.56 Å", "Zr1": "6 O at 2.05 to 2.26 Å [ZrO₆ octahedron, uneven bonds, angles 74 to 103°; 1 more O at 2.94 Å]", "Zr2": "7 O at 2.06 to 2.38 Å", "O1 and O3": "1 Zr at 2.12 to 2.14 Å and 2 Bi at 2.07 to 2.36 Å", "O2 and O4": "2 Zr at 2.05 to 2.29 Å and 1 Bi at 2.12 to 2.33 Å", "O5": "3 Zr (1 at 2.08, 1 at 2.26 and 1 at 2.38 Å) and 1 Bi at 2.36 Å", "O6": "2 Zr at 2.07 and 2.13 Å and 1 Bi at 2.18 Å", "O7": "2 Bi at 2.07 and 2.48 Å and 1 Zr at 2.12 Å", "O8": "3 Bi (1 at 2.09, 1 at 2.50 and 1 at 2.56 Å) and 1 Zr at 2.27 Å"}, "shortest_distances_of_other_pairs_Å": {"Bi–Zr": 3.47, "Zr–Zr": 3.5, "Bi–Bi": 3.61}, "lowest_mixture_of_other_formulas": [{"formula": "BiO2", "space_group": "C2/c", "share_of_atoms": 0.5, "formation_energy_eV_per_atom": -1.1, "structure_is_from": "the Materials Project"}, {"formula": "ZrO2", "space_group": "P2_1/c", "share_of_atoms": 0.5, "formation_energy_eV_per_atom": -3.742, "structure_is_from": "the Materials Project"}], "energy_above_that_mixture_meV_per_atom": 44}, "structure": {"cell": {"a": 5.372, "b": 7.734, "c": 7.728, "alpha": 95.27, "beta": 88.66, "gamma": 94.99}, "sites": [["Bi", "2i", 0.2242, 0.3334, 0.1807], ["Bi", "2i", 0.2492, 0.8669, 0.1423], ["Zr", "2i", 0.2647, 0.3551, 0.6748], ["Zr", "2i", 0.3023, 0.8412, 0.6083], ["O", "2i", -0.0032, 0.0981, 0.2158], ["O", "2i", 0.0595, 0.7931, 0.4032], ["O", "2i", 0.1145, 0.3084, 0.9236], ["O", "2i", 0.1038, 0.5868, 0.6895], ["O", "2i", 0.4447, 0.1005, 0.6409], ["O", "2i", 0.4191, 0.3391, 0.426], ["O", "2i", 0.4048, 0.5802, 0.1799], ["O", "2i", 0.4972, 0.8377, 0.8648]], "relaxed_in": "r²SCAN", "before_relaxation": {"source": "a calculated one from the Materials Project", "space_group": "P-1", "cell": {"a": 5.5, "b": 7.844, "c": 7.859, "alpha": 97.84, "beta": 91.38, "gamma": 92.81}, "sites": [["Bi", "2i", 0.2233, 0.3495, 0.1781], ["Bi", "2i", 0.2548, 0.8615, 0.1366], ["Zr", "2i", 0.2429, 0.3273, 0.6702], ["Zr", "2i", 0.2789, 0.8285, 0.6401], ["O", "2i", 0.0002, 0.1129, 0.185], ["O", "2i", 0.0847, 0.8076, 0.41], ["O", "2i", 0.0893, 0.3283, 0.9201], ["O", "2i", 0.0973, 0.5731, 0.6807], ["O", "2i", 0.3981, 0.0821, 0.6776], ["O", "2i", 0.4054, 0.3153, 0.4279], ["O", "2i", 0.418, 0.5906, 0.1913], ["O", "2i", 0.4915, 0.8178, 0.8875]]}}, "notes_on_the_results": {"notes": ["The crystal's relaxation moved far from the starting structure.", "Through its 6 O, Bi1 shares edges with 1 Bi and 2 Zr, and corners with 3 Bi (Bi–O–Bi 117 to 132°) and 4 Zr. Through its 7 O, Bi2 shares edges with 2 Bi and 4 Zr, and corners with 3 Bi and 2 Zr. Through its 6 O, Zr1 shares edges with 2 Bi and 1 Zr, and corners with 4 Bi and 3 Zr (Zr–O–Zr 124 to 142°). Through its 7 O, Zr2 shares edges with 4 Bi and 2 Zr, and corners with 2 Bi and 3 Zr.", "Started from a learned potential's guess instead, DFT ends with 4 of the 24 atoms over 0.15 Å from the places that are given, by up to 0.20 Å for O, in a cell that is strained by up to 3%. That is 8 meV lower for all 24 atoms together, though on another k-mesh.", "Learned potentials relaxed some other structures of this formula and put them higher, and DFT didn't calculate them, so one may still be lower.", "No moments survive from a start with parallel spins.", "The band gap is direct, at the zone-boundary point k = (0, 0.5, 0). Here k is in the reciprocal axes of the conventional cell."]}, "run_times": {"relaxation_and_ground_state": ["The learned potential PET-MAD, first guess at the structure, which DFT may not use (24 atoms): 17 s on 4 vCPUs (Intel Xeon).", "r²SCAN single point, 5 runs (24 atoms): from 15 s (24 k-points) to 49 s (128 k-points) on 4 vCPUs, summing to 2.9 min.", "r²SCAN relaxation, 2 runs (24 atoms): 12 s (36 k-points, 8 steps) and 13 s (24 k-points, 12 steps) on 16 vCPUs (AMD EPYC).", "r²SCAN relaxation (24 atoms, 36 k-points, 8 steps): 4 s on one H100 GPU.", "r²SCAN single point with band energies (24 atoms, 36 k-points, bands at 124 k-points): 3 s on one H100 GPU.", "r²SCAN single point with band energies, 2 runs (24 atoms, 36 k-points): 26 s (bands at 30 k-points) and 27 s (bands at 24 k-points) on 4 vCPUs (Intel Xeon).", "r²SCAN+SOC single point with band energies (24 atoms, 24 k-points, bands at 13 k-points): 46 s on 4 vCPUs (AMD EPYC 9R45).", "Together these used 26 vCPU-minutes and 7 s of an H100."]}}